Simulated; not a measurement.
{"property": "energy of a planar fault", "host": "Ir", "host_structure": "fcc", "fault": "intrinsic stacking fault on (1 1 1)", "condition": "+3% of normal strain", "series": ["The intrinsic stacking fault on (1 1 1) in fcc Ir, by normal strain"], "definition": "The energy is the excess over the perfect crystal, for each unit of the fault's area. The strain lies along the normal, with the plane's lattice held. Every functional's energy is at r²SCAN's constant normal stress, and counts the work done against that, which is most of the strain's effect, so their agreement on it says little.", "method": "r²SCAN, with plane waves and PAW, in a periodic cell of 11 atoms with no vacuum, and one fault in its 25 Å. The stacking defines the structure, so none was searched for. The atoms and the cell relaxed along the normal, keeping the threefold symmetry. The plane waves faded out smoothly about a cutoff of 570 eV, with Gaussian smearing of 0.2 eV, and energies are taken to zero width. It was relaxed on 22×22×3 k-points, and its energy is on 41×41×5. The DFT code's search for lower electronic states ran on each final structure, and included magnetic ones. PBEsol, RPBE and LDA repeated it as single points on r²SCAN's structures, at 330, 330 and 330 eV. The structures were scaled by 0.996 for PBEsol, 1.011 for RPBE and 0.991 for LDA, which brings the pure host to that functional's own volume. There is no spin–orbit coupling, and no vibration or temperature. Neighbours are listed out to 3.32 Å, or to 1.22 times the nearest one's distance if that is more.", "known_errors": "Against measured intrinsic faults in eight fcc metals, three of them from compilations, the median error was 7% (11 mJ/m²) in r²SCAN, 9% in PBEsol and 21% in RPBE. Other stackings weren't checked, nor any hcp metal but Co. Cells half as long again moved 14 faults' energies by 1.2 mJ/m² (0.5%) on average, and at most by 9 (2.5%). A metal's expansion is an estimate, corrected by the finer mesh's stress and a guessed stiffness, and can differ by 0.05 Å from its relaxed structure's. The effect of strain or of carriers hasn't been checked against measurements.", "fault_energy_mJ_per_m2": {"r2SCAN": 396, "PBEsol": 350, "RPBE": 315, "LDA": 361}, "agreement": "The methods agree on the sign. They span 81, or 23% of their mean size.", "at_the_fault_r2SCAN": {"energy_for_each_cell_of_the_plane_meV": 158.4, "area_of_that_cell_ang2": 6.4, "on_the_coarser_mesh_mJ_per_m2": 384, "expansion_along_the_normal_ang": 0.03, "layers_by_cubic_or_hexagonal_stacking": "ccccchhcccc", "nearest_inequivalent_atoms": [{"element": "Ir", "height_ang": -3.45, "stacking": "cubic", "neighbours_ang": "6 Ir at 2.719, 3 Ir at 2.765, 3 Ir at 2.774", "bader_charge_e": 0.02}, {"element": "Ir", "height_ang": -1.17, "stacking": "hexagonal", "neighbours_ang": "6 Ir at 2.719, 3 Ir at 2.774, 3 Ir at 2.812", "bader_charge_e": -0.02}]}, "perfect_crystal_r2SCAN": {"space_group": "Fm-3m (225)", "unstrained_cell_to_which_the_indices_refer": {"a_ang": 3.845, "b_ang": 3.845, "c_ang": 3.845, "alpha": 90.0, "beta": 90.0, "gamma": 90.0}, "bulk_modulus_at_fixed_shape_and_sites_GPa": 377, "stress_xx_yy_zz_GPa_tension_positive": [5.0, 5.0, 19.5], "atoms": [{"element": "Ir", "neighbours_ang": "6 Ir at 2.719, 6 Ir at 2.774", "bader_charge_e": 0.0}]}, "structure_r2SCAN": {"space_group": "P-3m1 (164)", "cell_ang": [[2.719, 0.0, 0.0], [1.359, 2.355, 0.0], [0.0, 0.0, 25.185]], "atoms_ang": ["Ir 0.000 0.000 -0.015", "Ir 2.719 1.570 2.272", "Ir 1.359 0.785 4.558", "Ir 0.000 0.000 6.848", "Ir 2.719 1.570 9.124", "Ir 1.359 0.785 11.411", "Ir 2.719 1.570 13.745", "Ir 1.359 0.785 16.032", "Ir 0.000 0.000 18.308", "Ir 2.719 1.570 20.598", "Ir 1.359 0.785 22.884"]}, "run_times": ["r²SCAN relaxation of the perfect crystal, in the DFT code (1 atoms): 14 s on 8 vCPUs (AMD EPYC).", "r²SCAN relaxation of a fault, with single points of it and of the perfect crystal, in the DFT code (11 atoms): 385 s on 16 vCPUs (AMD EPYC).", "PBEsol search for the perfect crystal's volume, in the DFT code (1 atoms): 5 s on 8 vCPUs (AMD EPYC).", "PBEsol single points on r²SCAN's structures, in the DFT code (11 atoms): 82 s on 16 vCPUs (AMD EPYC).", "RPBE search for the perfect crystal's volume, in the DFT code (1 atoms): 4 s on 8 vCPUs (AMD EPYC).", "RPBE single points on r²SCAN's structures, in the DFT code (11 atoms): 92 s on 16 vCPUs (AMD EPYC).", "LDA search for the perfect crystal's volume, in the DFT code (1 atoms): 4 s on 8 vCPUs (AMD EPYC).", "LDA single points on r²SCAN's structures, in the DFT code (11 atoms): 77 s on 16 vCPUs (AMD EPYC)."]}